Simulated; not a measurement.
{"formula": "CdSn2F6·6H2O", "space_group": "P-1", "property": "relaxed structure and formation energy", "method": {"name": "r²SCAN+rVV10", "program": "dft", "known_error": "On molecular and organic crystals with hydrogen in our tests, none with a Hubbard U, it put 14 formation energies 0.1 eV per atom below their measured enthalpies, and made volumes 5% too small, on average. Its competing phases and elements may have used any of our builds. Put on one zero, their energies agreed within 0.13 meV per atom in nine of ten, but about one magnetic run in fifty ended in another state."}, "notes": ["The values with spin–orbit coupling rest on a further run, with no atom moved. All the others leave it out.", "The hull is built from a list of measured and predicted phases of these elements, in the same method. Most of those were relaxed by a learned potential and then loosely by DFT, which in a few left the potential's cell as it was.", "The formation energy leaves out zero-point energy, which matters with so much hydrogen.", "The cohesive energy is relative to free atoms, and not to free molecules.", "A label such as O1 counts that element's sites, in the structure's order.", "Our list of phases has no other structure of this formula, so none was compared.", "In a crystal of molecules, the gap in r²SCAN+rVV10 was typically 35 to 45% narrower than by G₀W₀ in our tests."], "values": {"formation_energy_eV_per_atom": -1.535, "energy_above_hull_meV_per_atom": 0, "cohesive_energy_eV_per_atom": 3.71, "band_gap_eV": 4.47, "gap_is_direct": false, "least_direct_gap_eV": 4.49, "density_g_per_cm3": 3.19, "volume_Å3_per_atom": 11.02, "magnetic_order": "none", "formation_energy_with_spin_orbit_eV_per_atom": -1.532, "band_gap_with_spin_orbit_eV": 4.46, "least_direct_gap_with_spin_orbit_eV": 4.48, "dimensions_of_bonding": 0, "is_polar": false, "nearest_neighbours_Å": {"O–H": 0.98, "H–F": 1.63, "Sn–F": 2.07, "Cd–O": 2.26}, "neighbours": {"Cd": "6 O (2 at 2.26, 2 at 2.28 and 2 at 2.34 Å) [CdO₆ octahedron, angles 84 to 96°]", "Sn": "3 F (1 at 2.07, 1 at 2.08 and 1 at 2.10 Å) and 1 O at 2.90 Å [SnF₃ trigonal pyramid; 1 more O at 3.29 Å]", "O1 and O3": "2 H at 0.98 Å (107 to 108° apart) and 1 Cd at 2.26 to 2.28 Å", "O2": "2 H at 0.98 and 0.99 Å (106° apart), 1 Cd at 2.34 Å and 1 Sn at 2.90 Å (Cd–O–Sn 131°)", "H1, H2, H3, H4, H5 and H6": "1 O at 0.98 to 0.99 Å, facing 1 F at 1.63 to 1.68 Å (O–H···F 169 to 175°)", "F1, F2 and F3": "2 H at 1.63 to 1.68 Å (bonded to other atoms) and 1 Sn at 2.07 to 2.10 Å"}, "lowest_mixture_of_other_formulas": [{"formula": "H2O", "space_group": "R-3", "share_of_atoms": 0.667, "formation_energy_eV_per_atom": -1.067, "structure_is_from": "the Materials Project"}, {"formula": "CdSn2F6", "space_group": "P-1", "share_of_atoms": 0.333, "formation_energy_eV_per_atom": -2.471, "structure_is_by_analogy": true}], "energy_above_that_mixture_meV_per_atom": 0}, "structure": {"cell": {"a": 6.562, "b": 7.064, "c": 7.031, "alpha": 78.27, "beta": 80.32, "gamma": 69.72}, "sites": [["Cd", "1a", 0, 0, 0], ["Sn", "2i", 0.3437, 0.3284, 0.3815], ["O", "2i", 0.1855, 0.8295, 0.2629], ["O", "2i", 0.2208, 0.7404, 0.8233], ["O", "2i", 0.2242, 0.1859, 0.8744], ["H", "2i", 0.0933, 0.7938, 0.3803], ["H", "2i", 0.1297, 0.7149, 0.7399], ["H", "2i", 0.2578, 0.264, 0.9586], ["H", "2i", 0.2583, 0.6181, 0.9243], ["H", "2i", 0.2671, 0.9076, 0.2988], ["H", "2i", 0.3632, 0.0994, 0.8163], ["F", "2i", 0.0301, 0.3004, 0.4165], ["F", "2i", 0.2993, 0.4131, 0.0884], ["F", "2i", 0.4298, 0.0341, 0.3157]], "relaxed_in": "r²SCAN+rVV10", "before_relaxation": {"source": "a calculated one from the Materials Project", "space_group": "P-1", "cell": {"a": 6.711, "b": 7.038, "c": 7.064, "alpha": 78.01, "beta": 79.18, "gamma": 70.34}, "sites": [["Cd", "1a", 0, 0, 0], ["Sn", "2i", 0.3447, 0.3345, 0.378], ["O", "2i", 0.1884, 0.8196, 0.2627], ["O", "2i", 0.2227, 0.7377, 0.8123], ["O", "2i", 0.2265, 0.1915, 0.8612], ["H", "2i", 0.0942, 0.7851, 0.3818], ["H", "2i", 0.1313, 0.7085, 0.7324], ["H", "2i", 0.2619, 0.2685, 0.9465], ["H", "2i", 0.2635, 0.615, 0.9152], ["H", "2i", 0.2703, 0.8994, 0.297], ["H", "2i", 0.3632, 0.1017, 0.8035], ["F", "2i", 0.0235, 0.3141, 0.414], ["F", "2i", 0.3158, 0.4091, 0.0756], ["F", "2i", 0.4234, 0.0267, 0.3224]]}}, "notes_on_the_results": {"notes": ["DFT reaches this structure both by itself and after a learned potential has taken the relaxation's first steps. No distortion of lower symmetry was looked for, except any that an order of spins or orbitals brings, so the crystal may be unstable against one.", "Through its 6 O, Cd shares corners with 2 Sn. Through its 1 O and 3 F, Sn shares a corner with 1 Cd.", "The strongest bonds, judged by their lengths, form separate CdO₆H₁₂ and SnF₃ groups, and the shortest contact between those is H–F at 1.63 Å. Between atoms other than H it is O–F at 2.60 Å.", "The formation energy is relative to hcp Cd, grey Sn, O₂ molecules, H₂ molecules and F₂ molecules.", "No moments survive from a start with parallel spins.", "The band gap is indirect, from a point near k = (0.14, 0.01, −0.22) to the zone-boundary point k = (0, 0, 0.5). At their nearest, the two edges' k-points lie 0.28 Å⁻¹ apart. The least direct gap lies at the zone-boundary point k = (0, 0, 0.5). Here k is in the reciprocal axes of the conventional cell."]}, "run_times": {"relaxation_and_ground_state": ["The learned potential PET-MAD, first guess at the structure, which DFT may not use (27 atoms): 19 s on 4 vCPUs (Intel Xeon).", "r²SCAN+rVV10 single point, 3 runs (27 atoms): from 6 s (3×3×3 k-mesh) to 11 s (36 k-points, spin-polarised) on 16 vCPUs (AMD EPYC), summing to 26 s.", "r²SCAN+rVV10 relaxation, 4 runs (27 atoms): from 14 s (3×3×3 k-mesh, 6 steps) to 21 s (36 k-points, 12 steps) on 16 vCPUs (AMD EPYC), summing to 65 s.", "r²SCAN+rVV10 single point with band energies, 2 runs (27 atoms, 36 k-points): 9 s (bands at 38 k-points) and 10 s (bands at 156 k-points) on 16 vCPUs (AMD EPYC).", "r²SCAN+rVV10+SOC single point with band energies (27 atoms, 3×3×3 k-mesh, bands at 14 k-points): 20 s on 16 vCPUs (AMD EPYC).", "Together these used 36 vCPU-minutes."]}}